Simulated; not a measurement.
{"formula": "LaYNi2Al4", "space_group": "Amm2", "property": "orbital make-up of the electronic states", "method": {"name": "r²SCAN, with Löwdin's projections of the states", "program": "our DFT code", "known_error": "In our tests on 61 crystals, our DFT code and VASP agreed within 0.05 eV on a centre and 1 point on a share nine times in ten, but another choice of orbitals often changes a share by 10 to 60% of itself, and typically moves a centre by 0.1 eV, or by 0.3 for an early metal's d and 0.7 for a metal's p."}, "notes": ["Our DFT code projects the states on free atoms' orbitals, made orthogonal by Löwdin's method, and our own script averages over energy, so counts and shares are approximate.", "A shell's centre is the mean energy of the middle 80% of its filled states, over all its element's atoms, and its marks are the means around their 10% and 90% points. Its count includes its share of the bonds, so a formally empty shell has one too.", "Energies are from the Fermi level, and states are counted down to −12 eV, or −17 for La 5d, Y 4d and Al 3p. A shell may have gaps between its marks, so its centre is a mean and needn't be a level. Weight in a distant band can pull a mark far out, and the centre too.", "Densities of states are of both spins, and are converged to about 5%, except beside narrow peaks and in dips. Those at the Fermi level are averaged over about 0.1 eV, so beside a steep edge they take in its tail.", "The rest of the states lies in shells that aren't named, such as most elements' outer s, or in no orbital, as between the atoms. Most metals' empty p shells aren't projected on, so their neighbours' counts and shares take in part of that weight.", "The d shells of La and Y are wide enough to take in part of the neighbours' states, so their weight in the filled states and at the Fermi level can be too high.", "The f shell of La is empty in the free atom, so its count is mixed in from other states, and its weight in the filled states and at the Fermi level depends much on the projection."], "values": {"filled_shells": {"La 5d": {"electrons_per_atom": 2.4, "centre_eV": -2.11, "lower_mark_eV": -5.7, "upper_mark_eV": -0.2}, "La 4f": {"electrons_per_atom": 0.2, "centre_eV": -1.6, "lower_mark_eV": -3.9, "upper_mark_eV": -0.3}, "Y 4d": {"electrons_per_atom": 2.0, "centre_eV": -2.01, "lower_mark_eV": -5.6, "upper_mark_eV": -0.3}, "Ni 3d": {"electrons_per_atom": 8.9, "centre_eV": -2.14, "lower_mark_eV": -3.2, "upper_mark_eV": -1.2}, "Al 3p": {"electrons_per_atom": 2.3, "centre_eV": -2.81, "lower_mark_eV": -6.7, "upper_mark_eV": -0.5}}, "states_at_the_fermi_level_per_eV_per_atom": 0.47, "mean_states_per_eV_per_atom_in_ranges_from_the_fermi_level": {"−1.5 to 0 eV": 0.72, "−0.3 to 0 eV": 0.62, "0 to 0.3 eV": 0.38, "0 to 1.5 eV": 0.5}, "shares_at_the_fermi_level_percent": {"Al 3p": 34, "La 5d": 22, "Y 4d": 17, "Ni 3d": 15, "La 4f": 2, "the rest": 10}, "states_at_the_fermi_level_per_eV_per_atom_of_its_element": {"La 5d": 0.82, "La 4f": 0.057, "Y 4d": 0.65, "Ni 3d": 0.28, "Al 3p": 0.32}}, "structure": {"cell": {"a": 6.936, "b": 4.044, "c": 10.761}, "sites": [["La", "2a", 0, 0, 0], ["Y", "2b", 0.5, 0, 0.1088], ["Ni", "2a", 0, 0, 0.2745], ["Ni", "2b", 0.5, 0, 0.8372], ["Al", "4c", 0.197, 0, 0.7233], ["Al", "4c", 0.3115, 0, 0.3824]], "relaxed_in": "r²SCAN", "starting_structure": "a calculated one from the Open Quantum Materials Database"}, "ground_state": {"method": "r²SCAN", "program": "our DFT code", "energy_above_hull_meV_per_atom": 24, "magnetic_order": "none"}, "notes_on_the_results": {"notes": ["Within 1.5 eV of the Fermi level the density of states, per eV and atom and averaged over about 0.1 eV, is highest (1.11) at −1.40 eV. Within 1.5 eV of the Fermi level it is lowest (0.25) at +0.45 eV."]}, "run_times": {"this_property": ["Our DFT code, r²SCAN single point with density of states (8 atoms, 405 k-points, 2,890-point k-mesh for the density of states): 42 s on 16 vCPUs (AMD EPYC)."]}}